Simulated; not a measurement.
{"formula": "LaCrFe11", "space_group": "Imm2", "property": "plasma frequency and Fermi velocity", "method": {"name": "r²SCAN", "program": "The DFT code and BoltzTraP2 26.3.1", "known_error": "In our tests on 28 metals, its plasma frequencies missed the measured ones by 13% in the median and were mostly too high, most of all in the magnets Fe and FeSn, at 1.7 and 2.6 times the measured."}, "notes": ["BoltzTraP2 interpolated the bands from 1408 irreducible k-points. The sums over the Fermi surface are at 300 K, without spin–orbit coupling. The plasma frequency is Drude's, unscreened. All electrons are taken to have one mean free path λ, which isn't calculated. Correlations that make electrons heavier are left out.", "These are the figures of the magnetic order that is given, and can change much with that order.", "The remaining notes are on the crystal's structure and ground state.", "r²SCAN puts the magnetic metals Cr, Fe and Co too low in energy beside many of their compounds, so one that has been made can seem unstable, most of all where that element is among its competing phases.", "r²SCAN can give a metal moments that are too large, or that the real one lacks, and can choose the wrong order."], "values": {"plasma_frequency_eV": 2.75, "rms_fermi_velocity_1e5_m_per_s": 2.53, "resistivity_times_mean_free_path_1e-16_ohm_m2": 22.2, "lowest_plasma_frequency_eV": 2.6, "highest_plasma_frequency_eV": 2.99, "resistivity_times_mean_free_path_along_best_axis_1e-16_ohm_m2": 20.2, "resistivity_times_mean_free_path_along_worst_axis_1e-16_ohm_m2": 24.8, "spin_polarisation_of_current_percent": 70}, "structure": {"cell": {"a": 4.797, "b": 8.587, "c": 8.708}, "sites": [["La", "2a", 0, 0, 0], ["Cr", "2a", 0, 0, 0.3698], ["Fe", "2a", 0, 0, 0.6436], ["Fe", "2b", 0, 0.5, 0.2677], ["Fe", "2b", 0, 0.5, 0.7431], ["Fe", "4d", 0, 0.2778, 0.5092], ["Fe", "4d", 0, 0.359, 0.0092], ["Fe", "8e", 0.248, 0.2487, 0.7555]], "relaxed_in": "r²SCAN", "starting_structure": "a guess, made by putting other elements into another crystal's structure, and relaxing or resizing it with learned potentials"}, "ground_state": {"method": "r²SCAN", "program": "dft", "energy_above_hull_meV_per_atom": 85, "magnetic_order": "ferrimagnetic"}, "notes_on_the_results": {"notes": ["The plasma frequency is 2.99 eV along a, 2.64 along c and 2.60 along b, with a root mean square of 2.75.", "The resistivity times λ is 20.2 × 10⁻¹⁶ Ω m² along a, 22.0 along c and 24.8 along b, with a harmonic mean of 22.2.", "The mean plasma frequency is 2.54 eV for the majority spin and 1.06 eV for the minority spin, which add in squares. In these sums the two spins have 0.17 and 0.45 states per eV and atom, with root-mean-square velocities of 4.43 and 1.15 × 10⁵ m/s. With one relaxation time, the current's spin polarisation is 70%, in favour of the majority spin."]}, "run_times": {"this_property": ["r²SCAN single point with band energies, 12 runs (13 atoms, 540 k-points, spin-polarised): from 53 s (bands at 306 k-points) to 2.9 min (bands at 320 k-points) on 16 vCPUs, summing to 22 min.", "BoltzTraP2, band interpolation and Boltzmann transport, 4 runs (13 atoms, 13 bands): from 6 s (89 irreducible k-points) to 15 s (1,408 irreducible k-points) on 4 vCPUs (AMD EPYC), summing to 34 s.", "Together these used 5.8 vCPU-hours."]}}